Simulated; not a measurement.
{"formula": "Ba2La2CoTe2O12", "space_group": "R-3", "property": "electronic permittivity and Born charges", "method": {"name": "HSE06 perturbation theory, with the ions held, on the structure from r²SCAN+U (U = 2.3 eV on Co), in its magnetic order and averaged over that order's domains", "program": "dft", "known_error": "In our tests of HSE06 on 15 magnetic insulators, beside four in which it gave no value or didn't finish, the electronic permittivity was typically 6% from the measured one, and no crystal's mean error was much over 10%, except in two compounds of Eu, whose values were 20 and 51% too high."}, "notes": ["The indices and the reflectance, at normal incidence, hold well below the gap and above the vibrations, and the polarisability is by Clausius and Mossotti's relation. A single permittivity is a mean over directions, and the single index and the reflectance follow from the mean electronic permittivity. The principal indices are listed lowest first, and the birefringence is their spread.", "Tensors have x along a and y in the plane of a and b, and a Born tensor is that of the atom at its site's listed position, with a row for each direction of the field. An element's sites are numbered in the structure's order.", "The structure's stability wasn't tested in HSE06.", "The values leave out spin–orbit coupling.", "The remaining notes are on the crystal's structure and ground state.", "In our tests on oxides, the gap in r²SCAN with a U missed measured ones by 0.5 eV on average, and was about as often too wide as too narrow.", "r²SCAN+U can choose the wrong magnetic order, or give one to a crystal that really has none."], "caution": "Some of these results are doubtful; see the notes after them.", "structure": {"cell": {"a": 5.721, "c": 27.725}, "sites": [["Ba", "6c", 0, 0, 0.1367], ["La", "6c", 0, 0, 0.2894], ["Co", "3a", 0, 0, 0], ["Te", "6c", 0, 0, 0.4147], ["O", "18f", -0.0042, 0.4576, 0.8846], ["O", "18f", 0.0289, 0.5768, 0.2958]], "relaxed_in": "r²SCAN+U (U = 2.3 eV on Co)", "starting_structure": "a calculated one from the Open Quantum Materials Database"}, "values": {"electronic_permittivity": 3.95, "refractive_index": 1.99, "principal_refractive_indices": [1.935, 2.013, 2.013], "birefringence": 0.077, "reflectance_below_the_gap": 0.109, "electronic_polarisability_Å3_per_formula_unit": 31.0, "electronic_permittivity_tensor": [[4.05, 0, 0], [0, 4.05, 0], [0, 0, 3.75]], "born_charges_e": [{"site": "Ba", "mean": 2.97, "tensor": [[2.92, -0.03, 0], [0.03, 2.92, 0], [0, 0, 3.07]]}, {"site": "La", "mean": 4.02, "tensor": [[4.23, -0.1, 0], [0.1, 4.23, 0], [0, 0, 3.6]]}, {"site": "Co", "mean": 2.41, "tensor": [[2.66, 0.11, 0], [-0.11, 2.66, 0], [0, 0, 1.91]]}, {"site": "Te", "mean": 4.92, "tensor": [[5.08, 0.05, 0], [-0.05, 5.08, 0], [0, 0, 4.6]]}, {"site": "O1", "mean": -2.14, "tensor": [[-2.35, -0.21, 0.28], [-0.2, -1.98, -0.01], [0.43, 0, -2.1]]}, {"site": "O2", "mean": -2.23, "tensor": [[-2.59, 0, 0.42], [-0.02, -2.1, 0.23], [0.34, 0.2, -1.98]]}]}, "ground_state": {"method": "r²SCAN+U", "program": "dft", "energy_above_hull_meV_per_atom": 0, "magnetic_order": "antiferromagnetic"}, "notes_on_the_results": {"notes": ["The field's k-mesh was a little too coarse. So HSE06's response is corrected by half of the change that PBEsol+U shows from that mesh to a converged one, since HSE06's electronic permittivity changed by about that share in our tests. Uncorrected, the mean electronic permittivity is 3.91."]}, "run_times": {"this_property": ["HSE06 single point (38 atoms, 6 k-points, spin-polarised): 8.0 min on 16 vCPUs (AMD EPYC).", "HSE06 DFPT permittivity and Born charges with their ground state (38 atoms, 6 k-points, spin-polarised): 32 min on 32 vCPUs (AMD EPYC).", "PBEsol+U single point, 3 runs (38 atoms, spin-polarised): from 13 s (16 k-points) to 44 s (84 k-points) on 16 vCPUs (AMD EPYC), summing to 72 s.", "PBEsol+U search for the lowest filling of the orbitals (38 atoms, 6 k-points, spin-polarised, light settings): 2.6 min on 4 vCPUs (Intel Xeon).", "PBEsol+U single point with band energies, 3 runs (38 atoms, 84 k-points, spin-polarised): from 53 s (bands at 15 k-points) to 93 s (bands at 85 k-points) on 16 vCPUs (AMD EPYC), summing to 3.5 min.", "PBEsol+U DFPT permittivity and Born charges with their ground state (38 atoms, 6 k-points, spin-polarised): 3.5 min on 16 vCPUs (AMD EPYC).", "PBEsol+U DFPT permittivity and Born charges with their ground state (38 atoms, 36 k-points, 96-point k-mesh for the field's response in a reduced basis, spin-polarised): 13 min on 32 vCPUs (AMD EPYC).", "Together these used 29 vCPU-hours."]}}